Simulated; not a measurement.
{"step": "Al(N(CH3)2)2Cl* → Al(N(CH3)2)2* + Cl*", "face": "NiAl(110)", "about": "Part of a network of reactions for the thermal atomic layer deposition of NiAl on itself. The slab was cut from the crystal at rev-vdW-DF2's lattice (a = 2.881 Å), and is 6.2 Å thick, with its lowest 50% of atoms held and Al and Ni outermost. In rev-vdW-DF2 it had the lowest surface energy of 8 endings of 5 low-index faces that aren't polar, each in its smallest cell, at chemical potentials midway between those of the film's equilibria with its two neighbouring solids. In rev-vdW-DF2's tests of this slab with Cl, CO and an adatom, a finer k-mesh than the energies' moved an energy of adsorption by up to 0.02 eV (1.2%), a wider cell (where the site was the same) by 0.01 eV (1.1%), and more held layers by 0.04 eV (2.9%), where the percentages are of those energies' mean size.", "method": "Plane-wave PAW DFT in our DFT code. rev-vdW-DF2 made the structures and vibrations, from starts that learned potentials proposed, and r²SCAN+rVV10, optB88-vdW and RPBE are single points on those structures. optB88-vdW is close kin to rev-vdW-DF2, so their agreement shows little, and RPBE has no dispersion, so it binds large fragments too weakly. A star marks what is adsorbed. Each fragment is alone in its cell on a clean face, where a film that grows is crowded and rough. Energies are electronic, with no zero-point energy unless they say so. The slab is Al32Ni32, with its lowest 32 atoms held, in a cell of 0.94 nm² by 25 Å, with a dipole correction. Its k-mesh is 2×2 shifted for structures and 3×3 for energies, which are extrapolated from a Gaussian smearing of 0.2 eV. Each energy had a search for lower electronic states. rev-vdW-DF2's also tested for a magnet, and the other methods have spin only where it found one. Wavenumbers are with the slab held still, so by the reduced mass the stretch of a bond to one of its atoms is too low, by up to about half where that atom is much the lighter. Reactants and products are each at their lowest found, and apart, from runs that aren't among those timed here. Free molecules and solids were relaxed in rev-vdW-DF2 too, in cells and meshes of their own, and each method has one cutoff for them and the slab. Atoms count as bonded within 1.22 times the sum of their covalent radii plus 0.1 Å, and hollows of different stacking aren't told apart.", "search": "The learned potential PET-MAD began 18 scans and 40 guesses with the bonds half made, and refined the lowest, which it also tried at 24 other places. Another learned potential climbed from 32 copies of the lowest tops. DFT tried 3 of the lowest paths, and a lower one may exist. Moves between sites and conformers are taken to be faster than the step. One calculator jumped between all these structures, which is the likely cause of any warning on its trajectory's energy.", "known_errors": ["Against 15 barriers of small molecules on Ru, Rh, Ir and NiAl, derived from measurements (three are those of functionals that match molecular beams, one of them RPBE), the mean absolute error was 0.41 eV (46% of the mean size) in rev-vdW-DF2, 0.50 (55%) in r²SCAN+rVV10, 0.35 (39%) in optB88-vdW and 0.16 (18%) in RPBE. On average rev-vdW-DF2 put the 7 from the gas 0.56 eV (77%) too low, the 5 splittings on the surface 0.29 eV (31%) too low and the 3 recombinations 0.28 eV (22%) too high. In rev-vdW-DF2, 29 differences between them of over 0.2 eV (0.87 on average) were 58% off, and 86% had the right sign. So rev-vdW-DF2 missed our pass mark (0.2 eV and 25%, with differences under 50% off and 85% right in sign). RPBE met it. Trends between faces are barely tested. No measured case had a halogen, a precursor or a large ligand, or was on Mo or a silicide.", "In all 26 whole reactions that were checked against tabulated enthalpies (of metal halides, carbonyls and RuO₄), all four methods put the way from the gaseous precursor to the film too far uphill, by a mean 1.6 to 1.9 eV a molecule (47% to 57% of the mean size). Their spread doesn't show this error, and how it's shared among the steps is unknown.", "A random 162 steps were searched again on PET-MAD alone, about three times as hard and from another seed. In rev-vdW-DF2 its top was over 0.1 eV lower (about 14% of a typical barrier) in 24, and that much higher in 11. Only 10 of the lower ones were converged saddles that lead to the products, and those were at most 0.5 eV lower.", "As a test of the program alone, VASP made r²SCAN+rVV10 single points on the same structures for 1099 steps of smaller fragments without spin. Its barriers differed from our DFT code's by a mean 0.004 eV (0.6% of their mean size), and by at most 0.03."], "outcome": "The top is a saddle that was converged on DFT's forces, with a negative curvature along its mode. DFT relaxations from its two sides gave the structures before and after it. Those could stop at 0.05 eV/Å, so either may be a shelf and no true minimum.", "top_above_the_reactants_eV": {"rev-vdW-DF2": 0.85, "r²SCAN+rVV10": 0.87, "optB88-vdW": 0.9, "RPBE": 0.73, "range": "0.17 eV, 20% of their mean size (0.05 eV without RPBE)"}, "top_above_the_free_molecule_eV": {"rev-vdW-DF2": -1.82, "r²SCAN+rVV10": -2.0, "optB88-vdW": -1.88, "RPBE": -0.3, "range": "1.70 eV, 113% of their mean size (0.18 eV without RPBE)", "signs": "agree"}, "reaction_energy_eV": {"rev-vdW-DF2": 0.74, "r²SCAN+rVV10": 0.65, "optB88-vdW": 0.86, "RPBE": 0.77, "range": "0.21 eV, 28% of their mean size (0.21 eV without RPBE)", "signs": "agree"}, "rates": {"about": "By transition-state theory, at kT/h over the highest in free energy of the top and the two sides, with no tunnelling, diffusion or count of equivalent paths. Where two fragments meet, a constant is per site, and is to be multiplied by both coverages. The adsorbate's atoms vibrate harmonically on a rigid slab, with imaginary modes and those under 50 cm⁻¹ raised to that, which understates the entropy of what is loosely bound.", "°C": [200, 300, 400], "forward": {"rev-vdW-DF2_zero_point_change_to_the_top_eV": -0.07, "rev-vdW-DF2_prefactor_over_the_top_at_300_°C_per_s": "1.1e+14", "log10_rate_constant_per_s": {"rev-vdW-DF2": [5.6, 7.2, 8.3], "r²SCAN+rVV10": [5.4, 7.0, 8.1], "optB88-vdW": [5.0, 6.7, 7.8], "RPBE": [6.0, 7.5, 8.5], "range": [1.0, 0.8, 0.7], "range_without_RPBE": [0.6, 0.5, 0.5]}}, "backward": {"rev-vdW-DF2_zero_point_change_to_the_top_eV": -0.02, "rev-vdW-DF2_prefactor_over_the_top_at_300_°C_per_s": "1.9e+13", "log10_rate_constant_per_s": {"rev-vdW-DF2": [12.3, 12.5, 12.7], "r²SCAN+rVV10": [11.2, 11.6, 11.9], "optB88-vdW": [13.0, 13.1, 13.1], "RPBE": [13.0, 13.1, 13.1], "range": [1.8, 1.5, 1.2], "range_without_RPBE": [1.8, 1.5, 1.2]}}, "from_the_gas": {"about": "Of an ideal gas that is trapped at every collision, and then either leaves or takes this step, on 15 sites a nm².", "collisions_per_site_and_s_at_10_Pa": [6600.0, 6000.0, 5500.0], "log10_chance_per_collision": {"rev-vdW-DF2": [0.0, 0.0, 0.0], "r²SCAN+rVV10": [0.0, 0.0, 0.0], "optB88-vdW": [0.0, 0.0, 0.0], "RPBE": [-3.6, -3.9, -4.0], "range": [3.6, 3.9, 4.0], "range_without_RPBE": [0.0, 0.0, 0.0]}}}, "in_rev-vdW-DF2": {"apart": {"Al(N(CH3)2)2Cl*": "Al to 2 Al and 1 Ni; N to 1 Al (×2)", "Al(N(CH3)2)2*": "Al to 2 Al and 2 Ni; N to 1 Al (×2)", "Cl*": "Cl to 1 Al and 2 Ni"}, "along_the_path": {"before": {"eV_against_the_top_on_the_structures_mesh": -0.33, "parting_Al1–Cl20_Å": 2.29, "bonded": "Al to 2 Al and 1 Ni; N to 1 Al; Cl to 1 Al"}, "top": {"eV_against_the_top_on_the_structures_mesh": 0.0, "parting_Al1–Cl20_Å": 2.8, "bonded": "Al to 2 Al and 2 Ni; N to 1 Al; Cl to 1 Al"}, "after": {"eV_against_the_top_on_the_structures_mesh": -0.09, "parting_Al1–Cl20_Å": 3.87, "bonded": "Al to 2 Al and 2 Ni; N to 1 Al; Cl to 1 Al"}}, "at_the_top": {"bonds_to_the_slab_Å": {"Al1–Ni(s)": [2.4, 2.71], "Al1–Al(s)": [2.8, 2.92], "N15–Al(s)": [2.07], "Cl20–Al(s)": [2.39]}, "own_bonds_Å": {"Al1–N6": 1.8, "C2–N6": 1.45, "N6–C7": 1.45, "Al1–N15": 1.95, "C11–N15": 1.48, "N15–C16": 1.48, "Al1–Cl20": 2.8}, "bader_charge_e": -0.39, "bader_charges_e": {"Al1": 2.03, "C2": 0.35, "N6": -1.39, "C7": 0.36, "C11": 0.29, "N15": -1.49, "C16": 0.29, "Cl20": -0.78}, "work_function_eV": {"clean": 4.89, "with_it": 4.22}, "d_band_centre_of_the_bonded_atoms_when_clean_eV": -1.53, "largest_move_of_a_slab_atom_Å": 0.31, "wavenumbers_cm-1": "9 46 54 68 70 81 96 118 153 167 182 198 200 215 236 247 270 280 287 360 377 450 508 626 883 966 1013 1048 1072 1073 1086 1118 1131 1150 1200 1248 1381 1389 1400 1408 1413 1414 1421 1430 1434 1442 1447 1462 2840 2858 2875 2886 2892 2899 2951 2954 2962 2982 2992 2999", "structure_Å": "Al1 0.00 0.00 1.99; C2 -0.63 0.27 4.74; H3 -0.04 0.75 5.55; H4 -0.34 -0.79 4.68; H5 -1.70 0.31 5.04; N6 -0.41 0.95 3.47; C7 -0.81 2.34 3.54; H8 -0.25 2.88 4.32; H9 -1.89 2.45 3.77; H10 -0.63 2.85 2.58; C11 0.97 -2.68 2.97; H12 0.83 -2.55 4.06; H13 1.77 -3.42 2.81; H14 0.04 -3.07 2.55; N15 1.33 -1.39 2.34; C16 2.50 -0.83 3.06; H17 2.76 0.17 2.69; H18 2.28 -0.75 4.14; H19 3.38 -1.49 2.93; Cl20 -2.31 -1.57 2.18; Al(s) -1.83 0.97 -0.08; Al(s) 1.62 -1.53 0.30; Ni(s) 0.66 0.86 -0.15; Ni(s) -0.89 -1.38 -0.16; Al(s) -3.46 -1.47 0.08"}}, "notes": ["No barrier was sought between the gas and its adsorbed state.", "In RPBE the top lies below the reactants or the products, so the barrier is only the rise to the higher of those."], "doubts": ["Some of these results are doubtful; see the notes after them."], "notes_on_the_results": {"doubts": ["On a rigid slab the saddle has no imaginary mode, so its lowest one is left out of the rates."]}, "run_times": ["a search for a fragment's poses with the learned potential PET-MAD (84 atoms): 179 s on 16 vCPUs (AMD EPYC).", "a search for a step's saddles with the learned potential PET-MAD (84 atoms): 675 s on 16 vCPUs (Intel Xeon).", "rev-vdW-DF2 search for a saddle and its ends in our DFT code, with the learned potential PET-MAD choosing the steps (84 atoms): 1,512 s on 16 vCPUs (AMD EPYC).", "rev-vdW-DF2 relaxation of a slab in our DFT code (64 atoms): 23 s on 16 vCPUs (AMD EPYC).", "rev-vdW-DF2 single point on a slab in our DFT code, with a search for lower electronic states, 3 runs (64 to 84 atoms): 12 to 312 s each on 16 vCPUs (AMD EPYC, Intel Xeon).", "r²SCAN+rVV10 single point on a slab in our DFT code, with a search for lower electronic states, 2 runs (64 to 84 atoms): 68 to 104 s each on 16 vCPUs (AMD EPYC).", "optB88-vdW single point on a slab in our DFT code, with a search for lower electronic states, 2 runs (64 to 84 atoms): 25 to 36 s each on 16 vCPUs (AMD EPYC).", "RPBE single point on a slab in our DFT code, with a search for lower electronic states, 2 runs (64 to 84 atoms): 17 to 25 s each on 16 vCPUs (AMD EPYC).", "searches for saddles and their ends with a learned potential, and not DFT (84 atoms): 23 s on one shared H100.", "rev-vdW-DF2 force constants of an adsorbate by finite differences in our DFT code, 4 runs (84 atoms): 316 to 1,046 s each on 16 vCPUs (AMD EPYC, Intel Xeon)."]}